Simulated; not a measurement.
{"material": "amorphous SiO₂/largely crystalline HfO₂ with an oxide layer of 75% Nd and 25% Dy", "family": "dipole layers between amorphous silica and largely crystalline hafnia", "design": {"dopant": "Dy", "codopant": "Nd", "share": 75}, "added_cations_1e14_per_cm2": {"Dy": 1.81, "Nd": 5.44}, "method": "Learned potentials made this structure. NEP89 quenched the two films, and PET-MAD relaxed them, and then, with every mass set to 25 u, melted the middle of the stack at 5000 K, held it at 3200 K for 4.5 ps, cooled it to 1400 K in 9 ps and then to 100 K, and relaxed it. r²SCAN in our DFT code at 500 eV (PAW, Γ point, dipole correction) then relaxed it for up to 12 steps, towards 0.12 eV/Å. Atoms tagged 0 stayed where the potentials put them, and those tagged 2 moved as one body. The undoped stacks' and crystalline oxides' values were calculated beforehand in our DFT code, with the same PAW files. A threshold shift is the vacuum step of a blank, which is the same stack with a layer of HfO₂, less this stack's. The learned potential is poor for open 4f shells, so it melted Y in place of Dy, and only the DFT relaxation tells the two apart. There Dy is trivalent, with its 4f electrons held in the core, so their levels are left out of the gap. The learned potential is poor for open 4f shells, so it melted La in place of Nd, and only the DFT relaxation tells the two apart. There Nd is trivalent, with its 4f electrons held in the core, so their levels are left out of the gap.", "check_against_measurements": "This method missed its check: for six elements, differences between mean shifts were 0.32 V off, where 0.25 was allowed and predicting no change gives 0.44. That supports a large change's direction, and not its size. The other quantities are unchecked. Measured with Dy alone, in other stacks: about −0.25 V from a 1 nm cap, of which an unknown share reached the interface (Van Elshocht et al., Journal of Vacuum Science and Technology B 27, 209, 2009). No measured shift was compared for Nd.", "limits": "There is no silicon channel, gate metal or fixed charge, and the layer was put at the interface by hand. The potentials have no explicit long-range electrostatics. PET-MAD's energies favour large dipoles more than r²SCAN's do, so it probably exaggerates differences between layers. The slab's free faces can set its gap. The melt's height is fixed by an assumed volume for each oxide, which the added thickness mostly repeats.", "note": "This is one small glass. Its step scatters from glass to glass by 0.6 to 1.2 V, depending on the layer, so only the mean of many is a prediction. A state's shares are as our DFT code divides it among the atoms, and another division would give other shares.", "caution": "Some of these results are doubtful; see the notes after them.", "zero_of_the_shifts": "The blank only adds HfO₂ to HfO₂, which should shift nothing, yet its vacuum step lies 0.26 ± 0.05 V from that of the stack with no layer, for an unknown cause. So the zero of these shifts is unsure by about that much, and those from the blank were mostly more negative than the measured ones.", "threshold_shift_of_all_cells_V": {"mean": -0.584, "standard_error": 0.072, "cells": 128, "mean_from_the_stack_with_no_layer": -0.319}, "r2SCAN": {"vacuum_step_hafnia_less_silica_eV": -1.077, "slab_gap_eV": 4.063, "highest_filled_state_shares": {"O": 0.93, "Si": 0.0, "Hf": 0.02, "Dy": 0.02, "Nd": 0.03}, "lowest_empty_state_shares": {"O": 0.38, "Si": 0.0, "Hf": 0.61, "Dy": 0.0, "Nd": 0.0}, "threshold_shift_V": -0.305, "largest_force_left_eV_per_angstrom": 0.115, "dopants": {"Dy": {"effective_coordination_number": 6.75, "oxygen_bond_angstrom": 2.32, "share_of_its_oxygens_on_Si": 0.07, "share_of_its_oxygens_on_Hf": 1.0}, "Nd": {"effective_coordination_number": 5.1, "oxygen_bond_angstrom": 2.363, "share_of_its_oxygens_on_Si": 0.52, "share_of_its_oxygens_on_Hf": 0.48}}, "Si_O_Si_bridges": 43, "oxygens_on_one_Si": 10, "O_O_bonds": 0}, "structure_from_the_learned_potentials": {"cell_angstrom": [10.5, 10.5, 29.0], "elements": "O O O O O O O O Si O Si O O O Si O Si O O Si O Si O O Si Si Si O O O Si O O O Si O Si O O O Si O O O O O O O O Si Si Si Si O Si O O O O Si O O Si O Si O Si O O O Si Si Hf O O Hf Hf O O O O Hf O O O O O Hf O Hf O O O O Hf O O Hf O Hf O Hf O O O O O O Hf O O O O Hf Hf Hf O Hf O O Hf O O O Hf O Hf O O O Hf Hf O O Hf O Hf O O O Hf O Hf O O O Dy O O O Nd Nd O O Nd O Nd O Nd O Nd O Dy O", "tags": "00101010110110110010100000011110010101010110100010100010111100111010101121212222121221211112112121121212221122221211212211212212212211211112121111111111111111111111", "positions_angstrom": [[5.346, 7.885, 5.341], [6.791, 5.822, 5.742], [8.45, 10.263, 10.3], [0.037, 2.566, 6.557], [5.957, 6.384, 11.789], [3.437, 4.273, 7.976], [8.482, 5.436, 12.002], [1.665, 0.792, 5.589], [5.332, 6.974, 13.217], [8.235, 1.92, 11.691], [1.586, 2.216, 6.351], [7.201, 5.015, 9.723], [2.404, 8.227, 11.561], [2.336, 8.826, 7.087], [8.822, 0.37, 11.79], [2.587, 9.889, 13.495], [7.77, 0.373, 6.19], [4.191, 5.452, 5.718], [6.429, 3.886, 11.976], [1.474, 7.513, 7.564], [4.062, 2.24, 9.725], [8.383, 5.905, 6.011], [7.542, 0.557, 7.785], [5.347, 9.317, 7.538], [9.937, 8.491, 5.801], [5.214, 8.133, 8.652], [2.143, 9.734, 5.726], [2.76, 3.451, 12.418], [6.478, 7.016, 14.329], [4.722, 8.507, 12.865], [3.419, 9.314, 12.249], [5.153, 6.782, 7.737], [8.458, 3.424, 7.876], [5.468, 1.652, 12.07], [2.932, 2.97, 8.791], [5.994, 0.586, 9.803], [5.375, 6.476, 6.14], [6.936, 2.445, 14.052], [8.534, 5.994, 7.636], [10.376, 7.128, 11.54], [9.028, 3.075, 6.378], [9.518, 5.965, 18.021], [9.774, 5.078, 9.725], [8.937, 9.77, 5.891], [1.655, 7.285, 9.137], [9.098, 7.178, 5.264], [3.725, 9.862, 5.285], [1.899, 6.135, 6.784], [10.357, 0.28, 12.254], [8.52, 4.809, 8.747], [7.21, 10.211, 9.222], [2.922, 4.879, 6.545], [5.168, 9.394, 5.909], [10.449, 7.977, 7.256], [8.055, 9.988, 14.688], [0.84, 8.941, 5.022], [6.668, 8.628, 9.319], [1.848, 3.489, 9.878], [8.831, 0.699, 15.539], [2.043, 4.317, 11.278], [6.382, 10.398, 5.476], [2.355, 1.893, 7.738], [2.726, 7.214, 10.328], [3.777, 10.463, 11.157], [6.904, 2.386, 12.449], [8.192, 1.866, 5.682], [4.784, 1.138, 10.67], [2.261, 3.598, 5.753], [4.106, 7.893, 9.773], [8.988, 4.465, 5.527], [9.936, 5.634, 11.272], [7.025, 5.254, 11.328], [3.908, 2.44, 23.553], [4.114, 6.062, 13.797], [2.619, 4.193, 23.923], [5.362, 7.609, 18.546], [1.243, 4.192, 22.453], [0.121, 9.442, 22.156], [7.9, 5.935, 21.962], [7.895, 9.437, 21.962], [3.874, 0.494, 19.877], [3.905, 9.44, 23.554], [9.357, 4.085, 19.788], [5.374, 5.941, 22.155], [5.059, 7.69, 23.974], [6.794, 4.244, 20.178], [2.647, 9.44, 21.97], [8.448, 2.795, 15.547], [1.523, 6.176, 18.264], [0.335, 4.16, 18.177], [4.156, 0.733, 17.063], [7.865, 7.689, 23.914], [1.31, 1.162, 15.939], [2.836, 5.711, 10.888], [1.242, 7.693, 22.455], [1.288, 9.338, 18.244], [2.614, 0.69, 23.924], [2.468, 9.512, 19.867], [6.878, 6.269, 18.086], [3.911, 5.94, 23.551], [9.201, 7.654, 20.108], [6.494, 4.192, 22.448], [9.112, 9.002, 17.958], [10.305, 7.693, 23.978], [5.061, 4.191, 23.975], [2.617, 7.693, 23.926], [1.777, 4.222, 20.138], [4.252, 4.022, 16.198], [9.153, 9.44, 23.546], [2.65, 5.944, 21.969], [0.123, 2.442, 22.157], [5.369, 9.442, 22.158], [4.133, 2.764, 18.649], [9.155, 2.441, 23.546], [5.407, 0.884, 18.634], [2.851, 2.41, 16.624], [5.057, 0.692, 23.977], [2.642, 2.266, 19.9], [7.864, 0.693, 23.911], [10.304, 0.691, 23.975], [0.042, 7.701, 18.63], [1.404, 0.676, 20.415], [7.866, 4.194, 23.924], [6.688, 7.638, 20.28], [6.486, 0.692, 22.445], [7.897, 2.449, 21.962], [7.982, 9.43, 19.706], [0.126, 5.943, 22.162], [10.308, 4.19, 23.977], [1.371, 7.7, 20.338], [1.24, 0.692, 22.453], [9.155, 5.939, 23.548], [9.499, 2.823, 17.373], [1.57, 4.092, 16.563], [6.489, 7.692, 22.445], [4.322, 5.728, 18.711], [2.752, 6.108, 19.843], [9.099, 0.708, 19.442], [3.829, 7.978, 19.796], [2.649, 2.438, 21.971], [8.108, 5.873, 19.77], [5.371, 2.442, 22.157], [8.11, 2.442, 19.786], [1.403, 2.253, 18.354], [7.951, 10.244, 13.035], [4.419, 7.907, 16.799], [10.333, 0.558, 17.455], [1.147, 7.221, 15.067], [6.831, 2.276, 18.182], [3.366, 2.014, 14.702], [0.41, 8.409, 13.347], [2.783, 6.158, 16.03], [6.296, 9.511, 18.437], [9.871, 3.214, 14.4], [4.629, 3.7, 13.902], [7.352, 4.419, 16.076], [4.369, 9.797, 15.322], [8.973, 8.649, 14.843], [8.031, 6.68, 15.918], [6.709, 0.752, 20.343], [1.123, 1.881, 13.701], [0.563, 4.617, 11.88], [5.758, 4.229, 17.808], [6.56, 9.888, 15.255]]}, "structure_after_r2SCAN": {"cell_angstrom": [10.5, 10.5, 29.0], "elements": "O O O O O O O O Si O Si O O O Si O Si O O Si O Si O O Si Si Si O O O Si O O O Si O Si O O O Si O O O O O O O O Si Si Si Si O Si O O O O Si O O Si O Si O Si O O O Si Si Hf O O Hf Hf O O O O Hf O O O O O Hf O Hf O O O O Hf O O Hf O Hf O Hf O O O O O O Hf O O O O Hf Hf Hf O Hf O O Hf O O O Hf O Hf O O O Hf Hf O O Hf O Hf O O O Hf O Hf O O O Dy O O O Nd Nd O O Nd O Nd O Nd O Nd O Dy O", "tags": "00101010110110110010100000011110010101010110100010100010111100111010101121212222121221211112112121121212221122221211212211212212212211211112121111111111111111111111", "positions_angstrom": [[5.346, 7.885, 5.341], [6.791, 5.822, 5.742], [8.441, 10.342, 10.235], [0.037, 2.566, 6.557], [5.908, 6.484, 11.635], [3.437, 4.273, 7.976], [8.404, 5.456, 11.958], [1.665, 0.792, 5.589], [5.29, 7.102, 13.062], [8.164, 2.094, 11.526], [1.586, 2.216, 6.351], [7.173, 5.03, 9.662], [2.322, 8.249, 11.488], [2.336, 8.826, 7.087], [8.76, 0.549, 11.676], [2.474, 9.943, 13.351], [7.77, 0.373, 6.19], [4.191, 5.452, 5.718], [6.309, 3.962, 11.871], [1.474, 7.513, 7.564], [4.081, 2.305, 9.704], [8.383, 5.905, 6.011], [7.542, 0.557, 7.785], [5.347, 9.317, 7.538], [9.937, 8.491, 5.801], [5.214, 8.133, 8.652], [2.143, 9.734, 5.726], [2.696, 3.479, 12.295], [6.452, 7.173, 14.131], [4.666, 8.63, 12.715], [3.328, 9.369, 12.118], [5.153, 6.782, 7.737], [8.458, 3.424, 7.876], [5.42, 1.679, 11.987], [2.932, 2.97, 8.791], [5.94, 0.562, 9.742], [5.375, 6.476, 6.14], [6.796, 2.551, 13.937], [8.534, 5.994, 7.636], [10.318, 7.155, 11.541], [9.028, 3.075, 6.378], [9.456, 6.229, 17.595], [9.758, 5.103, 9.726], [8.937, 9.77, 5.891], [1.602, 7.286, 9.13], [9.098, 7.178, 5.264], [3.725, 9.862, 5.285], [1.899, 6.135, 6.784], [10.287, 0.478, 12.174], [8.52, 4.809, 8.747], [7.187, 10.212, 9.196], [2.922, 4.879, 6.545], [5.168, 9.394, 5.909], [10.449, 7.977, 7.256], [7.941, 10.176, 14.514], [0.84, 8.941, 5.022], [6.666, 8.623, 9.32], [1.78, 3.49, 9.81], [8.722, 0.878, 15.359], [1.97, 4.356, 11.179], [6.382, 10.398, 5.476], [2.355, 1.893, 7.738], [2.696, 7.224, 10.285], [3.674, 10.515, 11.028], [6.828, 2.464, 12.338], [8.192, 1.866, 5.682], [4.749, 1.146, 10.603], [2.261, 3.598, 5.753], [4.071, 7.912, 9.74], [8.988, 4.465, 5.527], [9.874, 5.667, 11.271], [6.958, 5.318, 11.246], [3.789, 2.745, 23.063], [4.06, 6.177, 13.589], [2.5, 4.498, 23.433], [5.276, 7.924, 18.011], [1.124, 4.496, 21.963], [0.002, 9.747, 21.666], [7.781, 6.24, 21.472], [7.776, 9.742, 21.472], [3.823, 0.812, 19.539], [3.786, 9.745, 23.064], [9.284, 4.448, 19.447], [5.255, 6.246, 21.665], [4.94, 7.995, 23.484], [6.692, 4.539, 19.624], [2.528, 9.745, 21.48], [8.302, 2.963, 15.382], [1.461, 6.468, 17.828], [0.314, 4.459, 17.845], [3.894, 0.888, 16.828], [7.746, 7.994, 23.424], [1.168, 1.458, 15.594], [2.806, 5.717, 10.82], [1.123, 7.998, 21.965], [1.229, 9.613, 17.784], [2.495, 0.995, 23.435], [2.428, 9.823, 19.389], [6.815, 6.613, 17.571], [3.792, 6.245, 23.061], [9.129, 7.941, 19.658], [6.375, 4.496, 21.958], [9.039, 9.304, 17.549], [10.186, 7.998, 23.488], [4.942, 4.495, 23.486], [2.498, 7.998, 23.436], [1.694, 4.527, 19.648], [4.121, 4.244, 15.818], [9.034, 9.745, 23.056], [2.531, 6.249, 21.48], [0.004, 2.747, 21.667], [5.25, 9.747, 21.668], [4.086, 3.047, 18.224], [9.036, 2.746, 23.056], [5.326, 1.182, 18.23], [2.77, 2.638, 16.275], [4.938, 0.996, 23.488], [2.591, 2.539, 19.462], [7.744, 0.998, 23.421], [10.184, 0.996, 23.485], [-0.024, 7.992, 18.173], [1.316, 0.955, 19.924], [7.747, 4.498, 23.434], [6.588, 7.919, 19.798], [6.367, 0.997, 21.956], [7.778, 2.754, 21.473], [7.886, 9.71, 19.25], [0.007, 6.248, 21.672], [10.189, 4.494, 23.487], [1.298, 8.015, 19.859], [1.121, 0.996, 21.963], [9.036, 6.244, 23.059], [9.338, 3.05, 17.255], [1.47, 4.348, 16.194], [6.37, 7.997, 21.955], [4.228, 6.037, 18.196], [2.701, 6.441, 19.376], [9.017, 0.968, 19.094], [3.772, 8.279, 19.313], [2.53, 2.743, 21.481], [8.017, 6.183, 19.31], [5.252, 2.747, 21.667], [8.088, 2.76, 19.219], [1.334, 2.527, 17.95], [7.816, 10.486, 12.876], [4.178, 8.209, 16.354], [10.276, 0.8, 17.158], [0.89, 7.32, 14.887], [6.748, 2.531, 17.63], [3.364, 2.056, 14.437], [0.337, 8.596, 13.197], [2.712, 6.358, 15.69], [6.189, 9.807, 17.999], [9.713, 3.386, 14.227], [4.554, 3.814, 13.638], [7.27, 4.641, 15.739], [4.253, 10.137, 15.012], [8.898, 8.858, 14.559], [8.131, 6.798, 15.545], [6.617, 1.087, 19.861], [0.975, 2.126, 13.47], [0.511, 4.63, 11.845], [5.688, 4.53, 17.38], [6.452, 10.068, 15.065]]}, "notes_on_the_results": {"known_limit": "Where our DFT code holds a lanthanide's 4f shell in the core, it uses pslibrary's PAW files with an added f projector. That projector was set by agreement with VASP, so a repeat in VASP isn't wholly independent. "}, "run_times": ["melt and quench of 2 cells with the learned potential PET-MAD, 64 runs (164 atoms): 2,217 to 6,336 s each on 4 vCPUs (AMD EPYC, Intel Xeon).", "r²SCAN relaxation in our DFT code, 128 runs (164 atoms): 153 to 1,060 s each on 16 vCPUs (AMD EPYC, Intel Xeon).", "HSE06 single point in our DFT code, 4 runs (164 atoms): 430 to 1,171 s each on 16 vCPUs (AMD EPYC, Intel Xeon)."]}